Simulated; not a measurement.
{"formula": "OsOF5", "space_group": "Pna2_1", "property": "Bader charges", "method": {"name": "r²SCAN+rVV10, with Bader's analysis of the density", "program": "our DFT code", "known_error": "In our tests on over 100 crystals, our DFT code's and VASP's mean charges of an element differed by 0.01 e in the median, and by about 0.3 e at most, in perchlorates, where our DFT code's match a calculation with all the electrons."}, "notes": ["A Bader charge is not an oxidation state: in a salt it's usually smaller, and in an alloy it also counts how the atoms share the space.", "Our own script averages the atoms' charges, and gives any maximum of the density on a bond between two like atoms of a non-metal or metalloid to those atoms.", "The values leave out spin–orbit coupling.", "The remaining notes are on the crystal's structure and ground state.", "Without a U, the gap in r²SCAN+rVV10 of a compound with moments on an open d shell can be several times too narrow.", "With spin–orbit coupling a gap in r²SCAN+rVV10 is usually too narrow, so it needn't be nearer the real one than the gap without.", "The magnetic orders were compared without spin–orbit coupling, which is strong on Os, and can change which is lowest.", "r²SCAN+rVV10 can choose the wrong magnetic order, or give one to a crystal that really has none."], "caution": "The crystal's structure or ground state is in some doubt; see the notes after the results.", "values": {"mean_charges_e": {"Os": 3.12, "O": -0.49, "F": -0.53}, "mean_basin_volumes_Å3": {"Os": 9.0, "O": 14.1, "F": 13.6}}, "structure": {"cell": {"a": 9.044, "b": 4.834, "c": 8.332}, "sites": [["Os", "4a", 0.1305, 0.0751, 0], ["O", "4a", 0.2357, 0.9343, 0.1418], ["F", "4a", -0.0001, 0.7818, 0.9858], ["F", "4a", 0.0022, 0.2524, 0.139], ["F", "4a", 0.013, 0.2317, 0.838], ["F", "4a", 0.2377, 0.4009, 0.9847], ["F", "4a", 0.2385, 0.9317, 0.8303]], "relaxed_in": "r²SCAN+rVV10", "starting_structure": "a measured one from the Crystallography Open Database"}, "ground_state": {"method": "r²SCAN+rVV10", "program": "our DFT code", "energy_above_hull_meV_per_atom": 0, "magnetic_order": "ferromagnetic", "kind_of_order_is_decided_in_this_method": false}, "notes_on_the_results": {"notes": ["The remaining notes are on the crystal's structure and ground state.", "Its volume ends 6% smaller than in the measured structure from which it began. The calculation leaves out thermal and zero-point expansion.", "The magnetic order is undecided, since the lowest states are too close to rank with confidence.", "The gap depends on the order: in r²SCAN+rVV10 and on the same k-points, another state, with opposed spins and no net moment, has a gap that is 0.06 eV wider."]}, "run_times": {"this_property": ["Our DFT code, r²SCAN+rVV10 single point with Bader charges (28 atoms, 108 k-points, spin-polarised): 63 s on 16 vCPUs (AMD EPYC)."]}}